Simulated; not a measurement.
{"formula": "Cd4TeSe3", "space_group": "P-43m", "property": "vacancy", "of": {"defect": "Se vacancy", "charge": 0}, "method": {"name": "r²SCAN+rVV10 supercell, relaxed in a fixed cell", "program": "dft", "known_error": "In 25 pure metals the vacancy's energy was 0.3 eV from the measured one on average and up to 1.1 eV off, and five vacancies other than O's in compounds with a gap were 0.2 to 1.1 eV too low; no alloy or metallic compound was checked, and of magnetic compounds only two oxides, whose O vacancies were 0.3 and 0.9 eV too high."}, "notes": ["It is in a supercell of 64 atoms that repeats every 12.4 Å.", "In the compound the chemical potential of Se is at most its element's, and wherever it is lower, the vacancy costs less by as much.", "Only the neutral defect was calculated, though in a crystal with a gap a charged one may cost less.", "The values leave out spin–orbit coupling.", "The remaining notes are on the crystal's structure and ground state.", "Without spin–orbit coupling, a narrow gap in r²SCAN+rVV10 of a compound of Sb, Te, Hg or Tl can be too wide as well as too narrow.", "With spin–orbit coupling a gap in r²SCAN+rVV10 is usually too narrow, so it needn't be nearer the real one than the gap without."], "caution": "Some of these results are doubtful; see the notes after them.", "structure": {"cell": {"a": 6.206}, "sites": [["Cd", "4e", 0.2589, 0.2589, 0.2589], ["Te", "1a", 0, 0, 0], ["Se", "3c", 0, 0.5, 0.5]], "relaxed_in": "r²SCAN+rVV10", "starting_structure": "an ordered model of a disordered alloy, made by putting other elements into a structure from the Materials Project or the Crystallography Open Database and relaxing it with the learned potential PET-OMat"}, "values": {"formation_energy_with_its_atom_put_in_its_element_eV": 3.0, "the_same_with_no_atom_moved_eV": 3.72, "element_as": "trigonal Se (space group P3_121)", "change_of_net_moment_muB": 0.0}, "ground_state": {"method": "r²SCAN+rVV10", "program": "dft", "energy_above_hull_meV_per_atom": 11, "magnetic_order": "none"}, "notes_on_the_results": {"notes": ["In the unrelaxed cell, electrons or holes crowd the bands, for which our own rough estimate has taken 0.14 eV off. Without such corrections, relaxing gains 0.87 eV.", "Relaxing moves the nearest atoms: 4 Cd by between 0.68 Å inwards and 0.54 Å outwards. The only distance that shortens by 0.4 Å or more, to under 3.6 Å, is Cd–Cd, from 4.23 to 2.77 Å.", "The crystal's gap in r²SCAN+rVV10 is 0.93 eV, and the vacancy leaves no level deep in it, and no free electrons or holes. Its filled levels lie up to about 0.1 eV above the valence band, so any electrons that it frees lie there or lower.", "A learned potential (PET-OMat) gave DFT its first guess. It also pushed the atoms around this vacancy to look for other minima, and found two low ones. One of those led DFT to the form that counts. Such a search can miss a still lower one. Also relaxed: the same site from its first guess, 0.18 eV higher (its largest move is Cd's 0.55 Å and its shortest new contact is Cd–Cd at 3.31 Å)."]}, "run_times": {"this_property": ["The learned potential PET-OMat, relaxations of a supercell with a vacancy (63 atoms, 1 defect position): 33 s on 16 vCPUs (Intel Xeon).", "r²SCAN+rVV10 relaxation in a fixed cell, 5 runs (2×2×2 k-mesh): from 72 s (64 atoms, 5 steps) to 1.7 min (63 atoms, 4 steps) on 16 vCPUs (AMD EPYC), summing to 7.5 min.", "r²SCAN+rVV10 single point, 10 runs (63 atoms): from 51 s (2×2×2 k-mesh) to 1.9 min (3×3×3 k-mesh) on 16 vCPUs (AMD EPYC), summing to 15 min.", "r²SCAN+rVV10 single point, 2 runs (8 atoms): 5 s (4×4×4 k-mesh) and 23 s (6×6×6 k-mesh) on 4 vCPUs (AMD EPYC).", "Together these used 6.1 vCPU-hours.", "Its runs, timed or not, include those on the perfect crystal, but not any shared ones behind its element's energy."]}}